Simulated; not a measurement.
{"material": "Immm V₃B₄(001) on Fd-3m YPt₂(110)", "family": "joints between two conductors", "design": {"substrate": "YPt2", "film": "V3B4", "fit": 1}, "method": "One abrupt interface between two stoichiometric slabs in vacuum, at 0 K, with the film strained to the substrate. Indices are on the axes of each space group's standard setting. Each crystal was relaxed beforehand in r²SCAN+rVV10 in VASP. The learned potential PET-MAD ranked its faces and endings, and with D3 chose the arrangement, and but for magnetic metals and some other magnets set the film's thinning and inner displacements and each slab's far face, which DFT holds as they are. r²SCAN+rVV10 in our DFT code (PAW, 480 eV, dipole correction) relaxed up to 6 Å on each side of the interface, and the same atoms of each slab alone, for up to three pairs of endings. The values are those of the pair with the highest work of separation less the cost of its two cuts, which is the potential's less what the bare slabs gain in DFT.", "check_against_measurements": {"summary": "The works were compared with published values for 30 pairs. The 6 pairs of solid elements, whose values rest on estimated surface energies, were 0.27 J/m² off (root mean square), but the 24 of a metal on a carbide, nitride or boride, mostly measured as liquid drops and then raised by 28% (the median by which the solid metals' calculated surface energies exceed their liquids' measured surface tensions), were 1.3 J/m² too high on average, and their differences hardly beat predicting none (1.15 against 1.26 J/m²). The work functions of 41 faces, nearly all of elements, were 0.31 eV off, and 0.11 eV too low on average. Works between other compounds, and the distance, are unchecked. About a fifth of the library was added after this comparison: most of its magnets, ordered alloys and semimetals, every crystal of over 24 atoms, and those with Pr, Nd or a noble gas.", "properties": {"work of separation": {"bar": "missed, with an error in a change of 1.18 J/m², against a bar of 0.45 and 1.44 for predicting no change", "least_change_taken_as_resolved": "1.45 J/m²"}, "contact potential": {"bar": "missed, with an error in a change of 0.41 eV, against a bar of 0.30 and 0.82 for predicting no change", "least_change_taken_as_resolved": "0.45 eV"}}}, "warnings": ["Nothing tests how far the two crystals would react in time, or whether this interface could be grown. Other faces, endings or oxygen contents can give very different values."], "substrate": {"formula": "YPt2", "space_group": "Fd-3m", "lattice_lengths_A": [7.633, 7.633, 7.633], "face": "(110)", "cells_in_the_ending": 1, "outer_planes_before_relaxing": "Pt₂, Y₂Pt₂ at 1.3 Å, Pt₂ at 2.7 Å", "on_the_relaxed_bare_face": "each element's outermost atom lies at a depth of 0.0 Å for Pt and 1.0 Å for Y", "bare_work_function_eV": 4.39}, "film": {"formula": "V3B4", "space_group": "Immm", "lattice_lengths_A": [2.967, 3.022, 13.148], "face": "(001)", "cells_in_the_ending": 1, "outer_planes_before_relaxing": "V, B at 0.7 Å, B at 1.6 Å, V at 2.5 Å", "on_the_relaxed_bare_face": "each element's outermost atom lies at a depth of 0.0 Å for V and 0.5 Å for B", "note": "The lattice lengths are the unstrained crystal's, and the bare levels the strained film's.", "bare_work_function_eV": 4.01}, "fit": "9 cells of V₃B₄(001) on 2 of YPt₂(110), with [310] along [1-1-2], in 82.4 Å² and 186 atoms; the film is strained by +3.1% and −1.0% in the plane and −0.4% along its normal", "values": {"work_of_separation_J_per_m2": 3.87, "shortest_distance_across_A": 2.24, "contact_potential_eV": -0.38}, "standard_errors": {}, "definitions": {"work_of_separation_J_per_m2": "The energy to part the interface into two relaxed slabs, with the film still strained.", "shortest_distance_across_A": "The shortest distance between an atom of the substrate and one of the film.", "contact_potential_eV": "The film's work function less the substrate's, on the bare faces that join."}, "search": ["the learned potential PET-MAD, with D3's dispersion, relaxed 30 placings of 3 pairs of endings, and has a work of separation of 4.19 J/m² for this one", "YPt₂ ends, before relaxing and in one cell of its face, in Pt₂, Y₂Pt₂ at 1.3 Å, Pt₂ at 2.7 Å", "V₃B₄ ends, before relaxing and in one cell of its face, in V, B at 0.7 Å, B at 1.6 Å, V at 2.5 Å"], "other_endings": ["in the same DFT with YPt₂ ending in Pt, Y₂Pt₂ at 1.3 Å, Pt₂ at 2.7 Å (the cut goes through a plane of Pt₂, and leaves it partly filled, with Pt), which ranks 0.27 J/m² behind: contact potential −0.10 eV and work of separation 3.53 J/m², with a bare work function of 4.11 eV for YPt₂ and B–Pt nearest across (its joined cell's furthest atom, of Pt, moved 1.41 Å; less sure, for a rearranged joined cell)", "in the same DFT with YPt₂ ending in Y₂Pt₂, Pt₂ at 1.3 Å, Y₂Pt₂ at 2.7 Å, which ranks 0.66 J/m² behind: contact potential +0.62 eV and work of separation 3.22 J/m², with a bare work function of 3.40 eV for YPt₂ and B–Pt nearest across (its joined cell's furthest atom, of Y, moved 0.34 Å)"], "bonding": "shortest distance across 2.24 Å (B–Pt, the film's atom first); contacts within 1.17 times their covalent radii and 0.7 Å of both atoms' shortest: B–Pt 6.1 per nm² at 2.24–2.46 Å, V–Pt 24.3 per nm² at 2.38–3.29 Å, B–Y 2.4 per nm² at 3.01 Å, V–Y 7.3 per nm² at 3.10–3.30 Å", "structure": {"cell_A": [[5.397, 7.633, 0.0], [-5.397, 7.633, 0.0], [0.0, 0.0, 38.4]], "symbols": "Y Y Pt Pt Pt Pt Y Y Pt Pt Pt Pt Y Y Pt Pt Pt Pt Y Y Pt Pt Pt Pt Y Y Pt Pt Pt Pt Y Y Pt Pt Pt Pt Y Y Pt Pt Pt Pt Y Y Pt Pt Pt Pt Y Y Pt Pt Pt Pt Y Y Pt Pt Pt Pt V B B V B B V V B B V B B V V B B V B B V V B B V B B V V B B V B B V V B B V B B V V B B V B B V V B B V B B V V B B V B B V V B B V B B V V B B V B B V V B B V B B V V B B V B B V V B B V B B V V B B V B B V V B B V B B V V B B V B B V V B B V B B V", "substrate_atoms": 60, "positions_from_the_learned_potential_A": [[0.0, 5.87, 6.84], [-2.7, 11.31, 6.84], [-1.35, 8.58, 7.17], [-4.05, 8.59, 7.17], [2.7, 6.4, 7.79], [-0.0, 3.14, 7.78], [-2.69, 9.53, 9.56], [-5.39, 7.64, 9.56], [1.35, 4.76, 9.46], [-1.34, 12.41, 9.46], [-0.0, 2.85, 10.74], [2.7, 6.69, 10.74], [0.0, 5.72, 12.1], [2.7, 3.82, 12.1], [-1.35, 8.59, 12.1], [-4.05, 8.59, 12.1], [2.7, 6.68, 13.45], [-0.0, 2.86, 13.45], [-2.74, 9.61, 14.67], [-0.01, 15.2, 14.81], [1.35, 4.77, 14.9], [-1.34, 12.4, 14.7], [-0.26, 2.87, 16.22], [2.96, 6.68, 16.22], [-0.3, 5.52, 17.55], [-2.4, 11.65, 17.54], [-1.34, 8.58, 16.8], [-4.07, 8.6, 17.08], [1.98, 6.66, 18.72], [0.73, 2.87, 18.72], [0.0, 13.5, 6.84], [2.7, 11.31, 6.84], [4.05, 8.58, 7.17], [1.35, 8.59, 7.17], [-2.7, 6.4, 7.79], [-0.0, 10.78, 7.78], [2.71, 9.53, 9.56], [0.01, 7.64, 9.56], [1.35, 12.4, 9.46], [-1.34, 4.78, 9.46], [-0.0, 10.48, 10.74], [-2.7, 6.69, 10.74], [-0.0, 13.36, 12.1], [2.7, 11.45, 12.1], [4.05, 8.59, 12.1], [1.35, 8.59, 12.1], [-2.7, 6.68, 13.45], [-0.0, 10.49, 13.45], [2.71, 9.6, 14.81], [0.05, 7.55, 14.68], [1.35, 12.4, 14.64], [-1.35, 4.77, 14.7], [0.07, 10.75, 16.23], [-2.77, 6.42, 16.22], [0.24, 13.7, 17.88], [2.47, 11.11, 17.88], [4.05, 8.58, 18.44], [1.38, 8.58, 17.09], [-2.51, 7.33, 18.77], [-0.19, 9.85, 18.77], [1.65, 6.89, 31.56], [-0.44, 7.31, 31.07], [0.75, 8.16, 30.1], [0.45, 6.04, 29.2], [0.75, 8.16, 28.37], [-0.45, 7.32, 27.44], [-0.75, 5.2, 26.79], [1.35, 4.77, 25.14], [-0.75, 5.2, 24.51], [0.45, 6.05, 23.57], [0.76, 8.17, 22.71], [0.45, 6.05, 21.85], [-0.75, 5.19, 20.94], [-0.38, 7.34, 20.28], [-1.94, 11.98, 31.56], [1.35, 4.77, 31.07], [2.55, 5.62, 30.1], [2.25, 3.5, 29.2], [2.55, 5.62, 28.37], [1.35, 4.77, 27.44], [1.05, 2.65, 26.79], [-2.25, 9.86, 25.14], [1.05, 2.65, 24.51], [2.25, 3.49, 23.57], [2.55, 5.62, 22.71], [2.25, 3.49, 21.85], [1.04, 2.65, 20.96], [1.35, 4.77, 20.33], [-0.15, 9.44, 31.56], [-2.24, 9.86, 31.07], [-1.05, 10.71, 30.1], [-1.35, 8.59, 29.2], [-1.05, 10.71, 28.37], [-2.25, 9.86, 27.44], [-2.55, 7.74, 26.79], [-0.45, 7.32, 25.14], [-2.55, 7.74, 24.5], [-1.35, 8.59, 23.56], [-1.04, 10.7, 22.7], [-1.35, 8.59, 21.83], [-2.54, 7.73, 20.94], [-2.31, 9.83, 20.29], [-0.75, 5.2, 31.56], [-2.84, 5.62, 31.07], [-1.65, 6.47, 30.1], [-1.95, 4.35, 29.2], [-1.65, 6.47, 28.37], [-2.85, 5.62, 27.44], [2.25, 11.13, 26.79], [-1.05, 3.08, 25.14], [2.25, 11.13, 24.51], [-1.95, 4.34, 23.58], [-1.65, 6.47, 22.7], [-1.95, 4.33, 21.87], [2.25, 11.11, 20.89], [-2.87, 5.55, 20.34], [1.05, 2.65, 31.56], [-1.04, 3.07, 31.07], [0.15, 3.92, 30.1], [-0.15, 1.8, 29.2], [0.15, 3.92, 28.37], [-1.05, 3.07, 27.44], [4.05, 8.59, 26.79], [-4.64, 8.16, 25.14], [4.05, 8.59, 24.51], [-0.15, 1.8, 23.57], [0.15, 3.92, 22.71], [-0.16, 1.79, 21.85], [4.05, 8.59, 20.92], [-1.09, 3.08, 20.35], [-2.54, 7.74, 31.56], [-4.64, 8.16, 31.07], [-3.44, 9.01, 30.1], [-3.74, 6.89, 29.2], [-3.45, 9.01, 28.37], [-4.64, 8.16, 27.44], [0.45, 13.68, 26.79], [-2.85, 5.62, 25.14], [0.45, 13.68, 24.51], [-3.75, 6.89, 23.57], [-3.45, 9.01, 22.71], [-3.75, 6.89, 21.84], [0.46, 13.7, 20.89], [-4.66, 8.19, 20.26], [4.05, 8.59, 31.56], [1.95, 9.01, 31.07], [3.15, 9.86, 30.1], [2.85, 7.74, 29.2], [3.15, 9.86, 28.37], [1.95, 9.01, 27.44], [1.65, 6.89, 26.79], [3.75, 6.47, 25.14], [1.65, 6.89, 24.51], [2.85, 7.74, 23.57], [3.15, 9.85, 22.72], [2.86, 7.75, 21.85], [1.67, 6.89, 20.96], [1.97, 8.99, 20.26], [0.45, 13.68, 31.56], [3.75, 6.47, 31.07], [4.95, 7.31, 30.1], [-0.75, 12.83, 29.2], [4.95, 7.31, 28.37], [3.75, 6.47, 27.44], [-1.95, 11.98, 26.79], [0.15, 11.56, 25.14], [-1.95, 11.98, 24.51], [-0.74, 12.83, 23.58], [4.95, 7.32, 22.72], [-0.74, 12.84, 21.87], [-1.94, 11.98, 20.94], [3.8, 6.46, 20.35], [2.25, 11.13, 31.56], [0.16, 11.55, 31.07], [1.35, 12.4, 30.1], [1.05, 10.28, 29.2], [1.35, 12.4, 28.37], [0.15, 11.56, 27.44], [-0.15, 9.44, 26.79], [1.95, 9.01, 25.14], [-0.15, 9.44, 24.5], [1.05, 10.28, 23.57], [1.35, 12.4, 22.73], [1.06, 10.28, 21.84], [-0.15, 9.45, 20.94], [0.18, 11.63, 20.34]], "relaxed_positions_A": [[0.0, 5.87, 6.84], [-2.7, 11.31, 6.84], [-1.35, 8.58, 7.17], [-4.05, 8.59, 7.17], [2.7, 6.4, 7.79], [-0.0, 3.14, 7.78], [-2.69, 9.53, 9.56], [-5.39, 7.64, 9.56], [1.35, 4.76, 9.46], [-1.34, 12.41, 9.46], [-0.0, 2.85, 10.74], [2.7, 6.69, 10.74], [0.0, 5.72, 12.1], [2.7, 3.82, 12.1], [-1.35, 8.59, 12.1], [-4.05, 8.59, 12.1], [2.7, 6.68, 13.45], [0.0, 2.86, 13.45], [-2.73, 9.61, 14.66], [-0.01, 15.21, 14.81], [1.35, 4.77, 14.87], [-1.34, 12.4, 14.69], [-0.23, 2.88, 16.23], [2.93, 6.66, 16.22], [-0.3, 5.54, 17.55], [-2.39, 11.64, 17.54], [-1.35, 8.59, 16.8], [-4.09, 8.58, 17.07], [1.97, 6.66, 18.72], [0.74, 2.88, 18.72], [0.0, 13.5, 6.84], [2.7, 11.31, 6.84], [4.05, 8.58, 7.17], [1.35, 8.59, 7.17], [-2.7, 6.4, 7.79], [-0.0, 10.78, 7.78], [2.71, 9.53, 9.56], [0.01, 7.64, 9.56], [1.35, 12.4, 9.46], [-1.34, 4.78, 9.46], [-0.0, 10.48, 10.74], [-2.7, 6.69, 10.74], [0.0, 13.36, 12.1], [2.7, 11.45, 12.1], [4.05, 8.59, 12.1], [1.35, 8.59, 12.1], [-2.7, 6.68, 13.45], [0.0, 10.49, 13.45], [2.71, 9.59, 14.81], [0.04, 7.56, 14.66], [1.35, 12.4, 14.62], [-1.35, 4.77, 14.7], [0.08, 10.76, 16.22], [-2.77, 6.41, 16.22], [0.23, 13.69, 17.9], [2.47, 11.12, 17.9], [4.05, 8.59, 18.45], [1.39, 8.59, 17.08], [-2.52, 7.3, 18.76], [-0.18, 9.87, 18.76], [1.65, 6.89, 31.6], [-0.44, 7.31, 31.11], [0.75, 8.16, 30.14], [0.45, 6.04, 29.24], [0.75, 8.16, 28.41], [-0.45, 7.31, 27.48], [-0.75, 5.19, 26.83], [1.35, 4.77, 25.18], [-0.75, 5.2, 24.53], [0.45, 6.05, 23.6], [0.76, 8.17, 22.75], [0.45, 6.05, 21.86], [-0.75, 5.2, 20.96], [-0.38, 7.35, 20.3], [-1.95, 11.98, 31.6], [1.35, 4.77, 31.11], [2.55, 5.62, 30.14], [2.25, 3.5, 29.24], [2.55, 5.62, 28.41], [1.35, 4.77, 27.48], [1.05, 2.65, 26.83], [-2.25, 9.86, 25.18], [1.05, 2.65, 24.53], [2.25, 3.5, 23.6], [2.55, 5.62, 22.74], [2.25, 3.49, 21.86], [1.04, 2.64, 20.98], [1.35, 4.77, 20.33], [-0.15, 9.44, 31.6], [-2.24, 9.86, 31.11], [-1.05, 10.71, 30.14], [-1.35, 8.59, 29.24], [-1.05, 10.71, 28.41], [-2.25, 9.86, 27.48], [-2.55, 7.74, 26.83], [-0.45, 7.31, 25.18], [-2.54, 7.74, 24.53], [-1.35, 8.59, 23.59], [-1.05, 10.7, 22.73], [-1.35, 8.59, 21.85], [-2.55, 7.74, 20.96], [-2.32, 9.82, 20.3], [-0.75, 5.2, 31.6], [-2.84, 5.62, 31.11], [-1.65, 6.47, 30.14], [-1.95, 4.35, 29.24], [-1.65, 6.47, 28.41], [-2.85, 5.62, 27.48], [2.25, 11.13, 26.83], [-1.05, 3.07, 25.18], [2.25, 11.13, 24.53], [-1.95, 4.34, 23.6], [-1.64, 6.47, 22.73], [-1.95, 4.34, 21.88], [2.25, 11.11, 20.9], [-2.85, 5.57, 20.35], [1.05, 2.65, 31.6], [-1.04, 3.07, 31.11], [0.15, 3.92, 30.14], [-0.15, 1.8, 29.24], [0.15, 3.92, 28.41], [-1.05, 3.07, 27.48], [4.05, 8.59, 26.83], [-4.65, 8.16, 25.18], [4.05, 8.59, 24.54], [-0.15, 1.8, 23.6], [0.15, 3.92, 22.74], [-0.17, 1.8, 21.86], [4.05, 8.59, 20.91], [-1.08, 3.08, 20.36], [-2.54, 7.74, 31.6], [-4.64, 8.16, 31.11], [-3.45, 9.01, 30.14], [-3.75, 6.89, 29.24], [-3.45, 9.01, 28.41], [-4.65, 8.16, 27.48], [0.45, 13.68, 26.83], [-2.85, 5.62, 25.18], [0.45, 13.68, 24.53], [-3.75, 6.89, 23.59], [-3.45, 9.01, 22.75], [-3.75, 6.88, 21.85], [0.46, 13.69, 20.9], [-4.65, 8.19, 20.29], [4.05, 8.59, 31.6], [1.95, 9.01, 31.11], [3.15, 9.86, 30.14], [2.85, 7.74, 29.24], [3.15, 9.86, 28.41], [1.95, 9.01, 27.48], [1.65, 6.89, 26.83], [3.75, 6.47, 25.18], [1.65, 6.89, 24.53], [2.85, 7.74, 23.6], [3.14, 9.85, 22.74], [2.87, 7.74, 21.86], [1.66, 6.9, 20.98], [1.95, 8.98, 20.29], [0.45, 13.68, 31.6], [3.75, 6.47, 31.11], [4.95, 7.31, 30.14], [-0.75, 12.83, 29.24], [4.95, 7.31, 28.41], [3.75, 6.47, 27.48], [-1.95, 11.98, 26.83], [0.15, 11.56, 25.18], [-1.95, 11.98, 24.53], [-0.75, 12.83, 23.6], [4.96, 7.32, 22.74], [-0.74, 12.84, 21.88], [-1.94, 11.98, 20.96], [3.79, 6.46, 20.36], [2.25, 11.13, 31.6], [0.15, 11.55, 31.11], [1.35, 12.4, 30.14], [1.05, 10.28, 29.24], [1.35, 12.4, 28.41], [0.15, 11.56, 27.48], [-0.15, 9.44, 26.83], [1.95, 9.01, 25.18], [-0.15, 9.44, 24.53], [1.05, 10.28, 23.59], [1.35, 12.4, 22.75], [1.06, 10.29, 21.85], [-0.14, 9.44, 20.96], [0.15, 11.6, 20.35]], "largest_force_eV_per_A": 0.017}, "run_times": ["structure search with the learned potential PET-MAD and D3 (186 atoms): 288 s on 16 vCPUs (Intel Xeon).", "r²SCAN+rVV10 relaxation of a slab in our DFT code, 7 runs (60 to 186 atoms): 79 to 398 s each on 16 vCPUs (AMD EPYC, Intel Xeon).", "r²SCAN+rVV10 single point of a slab in our DFT code, 7 runs (60 to 186 atoms): 72 to 497 s each on 16 vCPUs (AMD EPYC, Intel Xeon)."]}